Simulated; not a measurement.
{"formula": "K2BaNp2S7", "space_group": "I4/mmm", "property": "Bader charges", "method": {"name": "r²SCAN+rVV10, with Bader's analysis of the density", "program": "our DFT code", "known_error": "In our tests on over 100 crystals, our DFT code's and VASP's mean charges of an element differed by 0.01 e in the median, and by about 0.3 e at most, in perchlorates, where our DFT code's match a calculation with all the electrons."}, "notes": ["Sites are numbered by element in the order of the structure's list, and are given only where an element's atoms differ by 0.05 e or more.", "A Bader charge is not an oxidation state: in a salt it's usually smaller, and in an alloy it also counts how the atoms share the space.", "Our own script averages the atoms' charges, and gives any maximum of the density on a bond between two like atoms of a non-metal or metalloid to those atoms.", "The values leave out spin–orbit coupling.", "The remaining notes are on the crystal's structure and ground state.", "A partly filled 5f shell has several states in r²SCAN, and a calculation can end in one that is up to 0.1 eV per atom above the lowest, with another gap and another ranking of the magnetic orders.", "The ground state's moments on neptunium are the spins alone, without the orbital moments that spin–orbit coupling brings. The real moments on neptunium, and their order, may be quite different, or they may vanish.", "r²SCAN puts the filled 5f levels of neptunium too high and the empty ones too low, so the real gap may be much wider than r²SCAN's.", "r²SCAN+rVV10 can choose the wrong magnetic order, or give one to a crystal that really has none."], "caution": "The crystal's structure or ground state is in some doubt; see the notes after the results.", "structure": {"cell": {"a": 5.199, "c": 25.598}, "sites": [["K", "4e", 0, 0, 0.1811], ["Ba", "2a", 0, 0, 0], ["Np", "4e", 0, 0, 0.3994], ["S", "2b", 0, 0, 0.5], ["S", "4e", 0, 0, 0.3046], ["S", "8g", 0, 0.5, 0.0911]], "relaxed_in": "r²SCAN+rVV10", "starting_structure": "a calculated one from the Alexandria database"}, "values": {"mean_charges_e": {"K": 0.85, "Ba": 1.57, "Np": 2.0, "S": -1.04}, "charges_of_unlike_sites_e": {"S1": -0.98, "S2": -0.95, "S3": -1.1}, "mean_basin_volumes_Å3": {"K": 23.2, "Ba": 28.0, "Np": 17.7, "S": 33.1}}, "ground_state": {"method": "r²SCAN+rVV10", "program": "our DFT code", "energy_above_hull_meV_per_atom": 133, "magnetic_order": "antiferromagnetic", "kind_of_order_is_decided_in_this_method": false}, "notes_on_the_results": {"notes": ["The remaining notes are on the crystal's structure and ground state.", "The magnetic order is undecided, since the states that were compared may fill their orbitals differently.", "A distortion to a lower symmetry strains the crystal by up to 0.6% and shifts atoms by up to 0.03 Å, which is averaged out in the structure that is given."]}, "run_times": {"this_property": ["Our DFT code, r²SCAN+rVV10 single point with Bader charges (24 atoms, 60 k-points, spin-polarised): 5.1 min on 16 vCPUs (Intel Xeon)."]}}